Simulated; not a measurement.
{"title": "Ir dissolved in ScAl", "series": ["Guests in ScAl, on the Al site", "Guests in ScAl, on the Sc site", "Ir in intermetallic compounds, on a host atom's site"], "method": "Plane-wave PAW DFT in our DFT code, in a neutral periodic cell of the ideal crystal, of fixed size, at 0 K, with no zero-point energy or spin–orbit coupling. The learned potential PET-OMat-S 1.0 proposed starting structures, and gives none of the values. r²SCAN relaxed them with quicker settings: a 2×2×2 k-mesh, a smearing of 0.2 eV, coarser grids, larger cores for a host's late metals, and plane waves that fade out around 390 eV. r²SCAN's energies are single points at those structures, on a 5×5×5 mesh (interpolated from a coarser one) with that cutoff at 570 eV and a search for lower electronic and magnetic states, and are extrapolated from a smearing of 0.1 eV to none. PBEsol, RPBE and optB86b-vdW gave single points on the coarse mesh, with spin only where r²SCAN has moments and with those structures stretched to each one's own lattice, and take r²SCAN's correction for the mesh.", "definitions": "A solution energy is that of putting one guest atom in the crystal, and is positive where that costs energy. The guest comes from face-centred cubic Ir. A removed host atom goes to a reservoir at either of two limits. Each is where the host meets that pure element (hexagonal close-packed Sc; face-centred cubic Al) or, if that comes first, where the other element's vacancies cost nothing. Each method has its own limits, which are named as in r²SCAN. These are outer bounds, which ignore antisites, the host's other compounds and any that the guest would form. A relaxation volume is by how much the defect would swell a free crystal, from the cell's pressure. The strain energy is roughly what that swelling would take off the solution energy, and hasn't been taken off. A route's highest saddle includes the making of any vacancy, and so is its activation energy in equilibrium, along its easiest direction. Routes and sites that aren't listed aren't compared, and may be lower.", "known_errors": "These solution energies haven't been checked against measurements. In compounds, activation energies were on average 51% off the measured ones, and 9 of 10 were too high. That misses our mark for the values. In tests, a final mesh 1.6 times as dense moved 9 solution energies by 0.03 eV on average (0.9% of their size, and 0.06 eV at most). Cells of twice the size moved 15 solution energies by 0.05 eV on average (1.4% of their size, and 0.19 eV at most). VASP in our DFT code's place moved 9 solution energies by 0.01 eV on average (0.3% of their size, and 0.03 eV at most).", "doubts": ["Some of these results are doubtful; see the notes after them."], "host": {"name": "ScAl", "structure": "CsCl type", "space_group": "Pm-3m (221)", "r²SCAN lattice constants, Å": [3.371, 3.371, 3.371], "r²SCAN bulk modulus, GPa": 81, "supercell": "108 sites, at least 14.3 Å from their images", "formation energy, eV per atom": {"r²SCAN": -0.49, "PBEsol": -0.47, "RPBE": -0.43, "optB86b-vdW": -0.48}, "r²SCAN mean Bader charges, e": {"Sc": 1.28, "Al": -1.28}, "r²SCAN chemical potentials, in eV from the pure elements'": {"Sc-rich": {"Sc": 0.0, "Al": -0.98}, "Al-rich": {"Sc": -0.98, "Al": 0.0}}}, "sites": {"on the Sc site": {"solution energy, eV": {"against pure Sc": {"r²SCAN": -0.24, "PBEsol": -0.04, "RPBE": -0.26, "optB86b-vdW": -0.07}, "Sc-rich": {"r²SCAN": -0.24, "PBEsol": -0.04, "RPBE": -0.26, "optB86b-vdW": -0.07}, "Al-rich": {"r²SCAN": -1.23, "PBEsol": -0.97, "RPBE": -1.13, "optB86b-vdW": -1.02}}, "agreement": "r²SCAN, PBEsol, RPBE and optB86b-vdW put its value against pure Sc from -0.26 to -0.04 eV, a spread of 92% of r²SCAN's value.", "in r²SCAN": {"guest's nearest atoms' distances, Å": {"Al": [2.61, 2.62, 2.62, 2.62, 2.62, 2.62, 2.62, 2.63], "Sc": [3.39, 3.4]}, "guest's Bader charge, e": -3.96, "guest's Bader volume, Å³": 33.5, "guest's moment, μB": 0.0, "relaxation volume, Å³": -7.9, "those distances in the perfect crystal, Å": {"Al": [2.92, 2.92, 2.92, 2.92, 2.92, 2.92, 2.92, 2.92], "Sc": [3.37, 3.37, 3.37, 3.37, 3.37, 3.37]}, "guest's distance from the site, Å": 0.02, "largest move of a host atom, Å": 0.31, "strain energy of the fixed cell, eV": 0.01, "atoms around the guest (x y z from it, Å)": "Al -1.51 -1.50 1.52; Al -1.51 -1.50 -1.52; Al 1.53 -1.50 1.51; Al -1.50 1.53 1.51; Al 1.52 -1.50 -1.52; Al -1.50 1.52 -1.52; Al 1.52 1.52 1.50; Al 1.52 1.52 -1.51; Sc 0.01 -3.39 0.00; Sc -3.40 0.01 0.00; Sc 0.01 0.01 3.41; Sc 0.01 0.01 -3.42; Sc 0.01 3.42 0.00; Sc 3.42 0.01 0.00"}}, "on the Al site": {"solution energy, eV": {"against pure Al": {"r²SCAN": -1.32, "PBEsol": -1.07, "RPBE": -1.16, "optB86b-vdW": -1.16}, "Sc-rich": {"r²SCAN": -2.3, "PBEsol": -2.01, "RPBE": -2.03, "optB86b-vdW": -2.11}, "Al-rich": {"r²SCAN": -1.32, "PBEsol": -1.07, "RPBE": -1.16, "optB86b-vdW": -1.16}}, "agreement": "r²SCAN, PBEsol, RPBE and optB86b-vdW put its value against pure Al from -1.32 to -1.07 eV, a spread of 19% of r²SCAN's value.", "in r²SCAN": {"guest's nearest atoms' distances, Å": {"Sc": [2.85, 2.85, 2.85, 2.85, 2.85, 2.85, 2.85, 2.85], "Al": [3.4, 3.4, 3.4, 3.4, 3.4, 3.41]}, "guest's Bader charge, e": -2.71, "guest's Bader volume, Å³": 32.1, "guest's moment, μB": 0.0, "relaxation volume, Å³": -6.3, "those distances in the perfect crystal, Å": {"Sc": [2.92, 2.92, 2.92, 2.92, 2.92, 2.92, 2.92, 2.92], "Al": [3.37, 3.37, 3.37, 3.37, 3.37, 3.37]}, "guest's distance from the site, Å": 0.0, "largest move of a host atom, Å": 0.07, "strain energy of the fixed cell, eV": 0.0, "atoms around the guest (x y z from it, Å)": "Sc -1.65 -1.64 1.65; Sc 1.65 -1.64 1.65; Sc -1.65 -1.64 -1.65; Sc 1.65 -1.64 -1.65; Sc -1.64 1.65 1.65; Sc 1.65 1.65 1.65; Sc -1.64 1.65 -1.65; Sc 1.65 1.65 -1.65; Al 0.00 -3.40 0.00; Al -3.40 0.00 0.00; Al 3.40 0.00 0.00; Al 0.00 0.00 3.40; Al 0.00 3.40 0.00; Al 0.00 0.00 -3.41"}}}, "compared": {"Sc-rich": {"lowest of these sites": {"r²SCAN": "Al site", "PBEsol": "Al site", "RPBE": "Al site", "optB86b-vdW": "Al site"}, "each route's highest saddle over the guest on its lowest site, eV": {"by Sc vacancies": {"r²SCAN": 4.54, "PBEsol": 4.47, "RPBE": 3.82, "optB86b-vdW": 4.27}, "by Al vacancies": {"r²SCAN": 3.03, "PBEsol": 3.02, "RPBE": 2.62, "optB86b-vdW": 2.82}}, "lowest of these routes": {"r²SCAN": "by Al vacancies", "PBEsol": "by Al vacancies", "RPBE": "by Al vacancies", "optB86b-vdW": "by Al vacancies"}}, "Al-rich": {"lowest of these sites": {"r²SCAN": "Al site", "PBEsol": "Al site", "RPBE": "Al site", "optB86b-vdW": "Al site"}, "each route's highest saddle over the guest on its lowest site, eV": {"by Sc vacancies": {"r²SCAN": 1.59, "PBEsol": 1.67, "RPBE": 1.23, "optB86b-vdW": 1.42}, "by Al vacancies": {"r²SCAN": 4.01, "PBEsol": 3.96, "RPBE": 3.49, "optB86b-vdW": 3.77}}, "lowest of these routes": {"r²SCAN": "by Sc vacancies", "PBEsol": "by Sc vacancies", "RPBE": "by Sc vacancies", "optB86b-vdW": "by Sc vacancies"}}}, "notes_on_the_results": {"doubts": ["In r²SCAN the guest and a vacancy on the Sc sites still repel by 0.33 eV when 4.77 Å apart. If that comes from the cell's size, that site's solution, binding and activation energies are off by up to as much.", "The route by Sc vacancies has doubts, which its own record lists.", "The route by Al vacancies has doubts, which its own record lists."]}, "run_times": ["r²SCAN relaxation of the perfect supercell, in our DFT code (108 atoms): 83 s on 16 vCPUs (AMD EPYC).", "r²SCAN single points at the full cutoff, on the fine mesh with a search for lower electronic states, and on the coarse mesh, in our DFT code, 3 runs (108 atoms): 39 to 51 s each on one H100.", "single points in PBEsol, RPBE, optB86b-vdW, in our DFT code, 3 runs (108 atoms): 10 to 11 s each on one H100.", "relaxations of a reference crystal or molecule in each functional, in our DFT code, 8 runs (1 to 2 atoms): 6 to 34 s each on 8 vCPUs (AMD EPYC, AMD EPYC 9755).", "a search for single sites' forms with the learned potential PET-OMat-S 1.0, which only proposes structures, 2 runs (108 atoms): 45 to 53 s each on 4 vCPUs (AMD EPYC).", "r²SCAN relaxations of one site, in our DFT code, 2 runs (108 atoms): 262 to 356 s each on 8 vCPUs (AMD EPYC 9755)."]}